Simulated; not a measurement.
{"formula": "Mg2Cu3P", "space_group": "P6_3/mmc", "property": "optical response and colour of a metal", "method": {"name": "r²SCAN", "program": "dft", "known_error": "In our tests on 21 metals, its reflectance near 633 nm missed the measured one by 4 percentage points in the median, but by 19 to 28 in copper, TiN and AuAl₂, and in an earlier test by 38 in VN."}, "notes": ["The spectrum is that of independent particles, without local fields or spin–orbit coupling. The free electrons' damping isn't calculated, but taken as 0.1 eV. The transitions between bands are smeared by 0.1 eV, and their lifetimes, which would smooth peaks and dips, are left out.", "A reflectance is a flat surface's at normal incidence, and the colour is that of its mirror reflection in daylight. They and ε are means over polarisations. The film is free-standing and has that mean ε, and the sunlight is AM1.5G. The sphere is far smaller than the wavelength, and a value for a range is a mean over photon energy. The dip is the lowest clear local minimum from 390 to 750 nm, and its place is only rough.", "r²SCAN puts the filled d bands of Cu too high, so any transitions from them begin too low, in a true metal by some tenths of an eV.", "The lowest plasmon is taken as the first energy at which ε₁ rises through zero with an ε₂ under 2, or under 5 if that zero is sharp. The strongest peak of energy loss can lie far higher. Over 8 eV ε₁ often grazes zero, so the plasmon can be many eV wide, and another zero could have counted. Its energy hasn't been tested against measurement."], "structure": {"cell": {"a": 4.979, "c": 7.728}, "sites": [["Mg", "4f", "1/3", "2/3", 0.0632], ["Cu", "6h", 0.8308, 0.6616, 0.25], ["P", "2a", 0, 0, 0]], "relaxed_in": "r²SCAN", "starting_structure": "a calculated one from the Alexandria database"}, "values": {"unscreened_plasma_energy_of_free_electrons_eV": 3.02, "least_unscreened_plasma_energy_over_polarisations_eV": 2.76, "polarisation_of_plasmon_and_onset": "across c", "lowest_plasmon_eV": 16.25, "interband_onset_eV": null, "reflectance_percent": {"450 nm": 53, "550 nm": 54, "633 nm": 50, "650 nm": 50}, "permittivity_at_633_nm": {"ε1": 5.4, "ε2": 20}, "dip_in_reflectance": {"wavelength_nm": 630, "reflectance_percent": 50}, "interband_ε2": {"0.5 eV": 46, "0.75 eV": 44, "1 eV": 43, "1.25 eV": 28, "1.5 eV": 25, "2 eV": 20, "3 eV": 19, "5 eV": 6.5}, "colour_CIELAB": {"L*": 78, "a*": -5, "b*": 0, "C*": 5}, "sunlight_absorbed_by_an_opaque_piece_percent": 43, "daylight_through_a_10_nm_film_percent": 19, "width_of_hyperbolic_range_eV": 0.0, "absorption_of_a_small_sphere_in_water_um2_per_um3": {"400 to 700 nm": 13, "700 to 1350 nm": 5.1}, "mean_interband_ε2_from_800_to_2500_nm": 37}, "ground_state": {"method": "r²SCAN", "program": "dft", "energy_above_hull_meV_per_atom": 118, "magnetic_order": "none"}, "notes_on_the_results": {"notes": ["The free electrons' plasma energy is 3.02 eV (3.1 across c and 2.8 along c). The plasmon is given for light polarised across c, where the crystal conducts best. That polarisation's ε₁ first rises through zero at 0.56 eV, but with an ε₂ of 56 that is too damped to count as a plasmon. The lowest zero that is sharp, or has little loss, is the plasmon at 16.25 eV.", "Up to 8 eV, the mean ε₂ of the transitions between bands has a local peak of 26 at 2.3 eV. For light polarised across c, the ε₂ of the transitions between bands is already over 1 at 0.3 eV, the lowest energy that is looked at, so no onset is given. A clear window, in which it stays under 1 just above the plasmon, is looked for only where the plasmon lies under 5 eV.", "At 633 nm, depending on the polarisation, it reflects 49% across c and 52% along c, a contrast of 4 points by the unrounded values.", "The absorption of a small sphere of it in water has no strong, clear peak between 0.5 and 5 eV, but rises to 81 μm² per μm³ by 5 eV. The sphere's plasmon needs ε₁ near −3.5 and a small ε₂.", "From 1.02 eV to 1.68 eV, ε₁ is negative for one polarisation and positive for another, and that is the widest of several such stretches. But to count as hyperbolic it has to be larger in size than ε₂ in both, and no such range is 0.05 eV wide. Within that stretch it comes nearest at 1.12 eV, where ε is −5.4 + 38i across c and 5.2 + 39i along c."]}, "run_times": {"this_property": ["r²SCAN single point with independent-particle optics (12 atoms, 486 k-points, 136 bands, k·p interpolation between the k-points): 2.1 min on 4 vCPUs (Intel Xeon)."]}}